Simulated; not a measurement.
{"formula": "TiNb3O6", "space_group": "R-3", "property": "point defect", "of": {"defect": "Nb vacancy"}, "method": {"name": "HSE06 supercell at one k-point, with the atoms held where r²SCAN left them after a search in PBEsol, and corrected for its size", "program": "VASP 6.6.1, with our DFT code for the band gap and the permittivities, and pydefect 0.10.1 for the correction", "known_error": "This sort of defect wasn't checked systematically, but donors' levels deeper than 0.1 eV were 0.3 eV from measured ones on average, and anion vacancies' 0.5 eV."}, "notes": ["Charges from +3 to −3 were calculated, in a supercell of 80 atoms whose images lie 10.3 Å apart. There, at one mean-value k-point, away from Γ, VASP relaxed 19 defect structures with PBEsol, and then, with r²SCAN, the best at each charge that the defect held. A relaxation stops, often at its first step in the second functional, once it is predicted to gain under 4 meV more in the first or 8 meV in the second, and that gain is counted. One that runs out of steps may have up to 50 meV left. The size correction (after Kumagai and Oba) uses a static permittivity of 17 to 25 by axis.", "VASP then ran HSE06 on six of the defect's structures and on the perfect cell, with the atoms held. Those are the states that were stable in r²SCAN or might become so, and the hybrid hasn't tested any other charge. The valence-band top is the perfect cell's highest level, moved by r²SCAN's step from its k-point to the true top, and the gap of 1.4 eV is HSE06's by our DFT code."], "caution": "Some of these results are doubtful; see the notes after them.", "values": {"host_band_gap_eV": 1.36, "stable_charges": null, "transition_levels": [{"charges": "+3/+1", "above_valence_band_eV": null, "below_conduction_band_eV": null}, {"charges": "+1/0", "above_valence_band_eV": null, "below_conduction_band_eV": null}, {"charges": "0/-2", "above_valence_band_eV": null, "below_conduction_band_eV": null}, {"charges": "-2/-3", "above_valence_band_eV": null, "below_conduction_band_eV": null}]}, "structure": {"cell": {"a": 7.924, "c": 14.418}, "sites": [["Ti", "6c", 0, 0, 0.2264], ["Nb", "18f", 0.0215, 0.2172, 0.4222], ["O", "18f", 0.0273, 0.2068, 0.6731], ["O", "18f", 0.0759, 0.237, 0.1664]], "relaxed_in": "r²SCAN", "starting_structure": "a calculated one from the Materials Project"}, "ground_state": {"method": "r²SCAN", "program": "our DFT code", "energy_above_hull_meV_per_atom": 0, "magnetic_order": "none"}, "notes_on_the_results": {"notes": ["At a charge of −1 it was run only without spin, between two states that have spin. So a lower state there may have been missed, and the level that skips it isn't settled.", "As the Fermi level rises through the gap, the defect's charge seems to go from +3 to +1, then 0, then −2, then −3. (+3/+1) isn't settled: at a charge of +2, not every starting structure settled in the search for a distortion that traps its electron. Whatever that state's energy, the charges +3 and +1 cross 0.04 eV above the valence-band top and 1.32 eV below the conduction-band bottom. The charge of +1 may not be stable at all, since the state at a charge of +2 may lie lower. (+1/0) isn't settled, and came out 0.39 eV above the valence-band top and 0.98 eV below the conduction-band bottom. (0/−2) isn't settled, and came out 0.82 eV above the valence-band top and 0.55 eV below the conduction-band bottom. It takes more than one electron at once, but there the charge −1 lies 0.07 eV higher, so near that a negative U isn't shown. (−2/−3) isn't settled, and came out 1.21 eV above the valence-band top and 0.15 eV below the conduction-band bottom.", "Counting from the valence-band top, the study from r²SCAN's energies, in the same gap, has (+3/+1) unsettled at 0.09 eV; (+1/0) at 0.41 eV; (0/−2) at 0.76 eV; (−2/−3) at 1.10 eV.", "At a charge of +1, its 5 nearest O (at first 2.05 to 2.21 Å away) move about 0.05 Å outwards. At a charge of 0, with one unpaired electron and 72% of the atoms' spin on two Nb, its 5 nearest O (at first 2.05 to 2.21 Å away) move about 0.05 Å outwards. At a charge of +3, its 5 nearest O (at first 2.05 to 2.21 Å away) move about 0.05 Å outwards. At a charge of −2, with one unpaired electron and 73% of the atoms' spin on two Nb, its 5 nearest O (at first 2.05 to 2.21 Å away) move about 0.1 Å outwards. At a charge of −3, its 5 nearest O (at first 2.05 to 2.21 Å away) move about 0.1 Å outwards.", "At a charge of +3, HSE06 leaves a force of 0.8 eV/Å, net of any in the perfect cell, on an atom, so that state might gain up to some tenths of an eV by relaxing.", "That near the conduction-band bottom, and at so high a charge, (−2/−3) may not lie in the gap at all, given the error of the correction for the cell's size. Not every starting structure settled in the search for a distortion that traps an electron at a charge of +3, so a lower state at a charge of +2 may have been missed.", "The study in r²SCAN has these doubts, which the hybrid hasn't tested. Two or more of the vacancy's holes can bond the anions around it in many ways, and the search began from few of those. In our tests on cations' vacancies a wider one lowered some states by over 1 eV, and changed the stable charges of 25 of 38, mostly by adding a positive one low in the gap. So at the charges that hold that many holes the energy may be too high, and a stable charge or a level may be missing or wrong.", "The remaining notes are on the crystal's structure and ground state.", "At its size, the gap in r²SCAN is typically 20 to 40% too narrow, by our tests, and can be under half the real one."]}, "run_times": {"this_property": ["Our DFT code, r²SCAN single point (20 atoms, 50 k-points): 8 s on 4 vCPUs (AMD EPYC).", "Our DFT code, HSE06 single point (20 atoms, 4×4×4 k-mesh): 51 s on 16 vCPUs (AMD EPYC).", "Our DFT code, r²SCAN single point with band energies (20 atoms, 80 k-points, bands at 4 k-points): 9 s on 4 vCPUs (AMD EPYC).", "Our DFT code, r²SCAN DFPT Γ-point phonons, permittivity and Born charges with their ground state (20 atoms, 80 k-points, 80-point k-mesh for the density and further k-points of its own for the field's response): 44 s on 16 vCPUs (AMD EPYC).", "pydefect, finite-size charge corrections, 27 runs: 2 to 3 s each on 4 vCPUs, summing to 64 s.", "Its runs, timed or not, include those on the perfect crystal, and the semilocal search for the defect's structures."]}}